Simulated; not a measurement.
{"formula": "Ag4Au5In", "space_group": "P4/mmm", "property": "electric field gradients and quadrupole couplings", "method": {"name": "r²SCAN", "program": "dft", "known_error": "These runs use's own PAW data, which differ from the ground state's."}, "notes": ["The gradients are for atoms at rest. Vzz is the tensor's principal value of largest size. A coupling is the size of eQVzz/h, for the isotope's tabulated quadrupole moment Q (Stone, IAEA, INDC(NDS)-0833, 2021). A site's number counts its element's sites in the structure's order.", "Spin–orbit coupling is left out, which can move the gradients at and beside Au and In. In our tests it moved some heavy elements' by next to nothing, and Bi's in Bi₂Se₃ by over half."], "caution": "Some of these results are doubtful; see the notes after them.", "structure": {"cell": {"a": 3.532, "c": 14.484}, "sites": [["Ag", "2g", 0, 0, 0.0984], ["Ag", "2g", 0, 0, 0.2955], ["Au", "1c", 0.5, 0.5, 0], ["Au", "2h", 0.5, 0.5, 0.1966], ["Au", "2h", 0.5, 0.5, 0.396], ["In", "1b", 0, 0, 0.5]], "relaxed_in": "r²SCAN", "starting_structure": "a calculated one from the Alexandria database"}, "values": {"sites": {"Ag1": {"Vzz_1e21_V_per_m2": 1.21, "asymmetry": 0.0}, "Ag2": {"Vzz_1e21_V_per_m2": 1.08, "asymmetry": 0.0}, "Au1": {"Vzz_1e21_V_per_m2": -10.9, "asymmetry": 0.0, "Vzz_axis": "along c (towards a neighbouring Au)", "isotope": "197Au", "quadrupole_coupling_size_MHz": 144, "highest_NQR_line_MHz": 71.8}, "Au2": {"Vzz_1e21_V_per_m2": -10.7, "asymmetry": 0.0, "Vzz_axis": "along c (towards a neighbouring Au)", "isotope": "197Au", "quadrupole_coupling_size_MHz": 141, "highest_NQR_line_MHz": 70.5}, "Au3": {"Vzz_1e21_V_per_m2": -12.8, "asymmetry": 0.0, "Vzz_axis": "along c (towards a neighbouring Au)", "isotope": "197Au", "quadrupole_coupling_size_MHz": 169, "highest_NQR_line_MHz": 84.6}, "In": {"Vzz_1e21_V_per_m2": -4.49, "asymmetry": 0.0, "isotope": "115In", "quadrupole_coupling_size_MHz": 83.9, "highest_NQR_line_MHz": 14.0}}}, "ground_state": {"method": "r²SCAN", "program": "dft", "energy_above_hull_meV_per_atom": 46, "magnetic_order": "none"}, "notes_on_the_results": {"notes": ["By Löwdin's projections in the DFT code, Au1's d orbitals hold 9.80 electrons, and dxy + dx²−y² − (dxz + dyz)/2 − dz² is +0.03, with z along the axis of Vzz; Au2's d orbitals hold 9.80 electrons, and dxy + dx²−y² − (dxz + dyz)/2 − dz² is +0.03, with z along the axis of Vzz; Au3's d orbitals hold 9.72 electrons, and dxy + dx²−y² − (dxz + dyz)/2 − dz² is 0.00, with z along the axis of Vzz. These counts move charge from anions to cations, so they compare only between sites with like neighbours, and to about 0.03 electron. A positive imbalance makes Vzz more positive, but uneven p orbitals, which aren't counted, often outweigh it.", "The gradient at Au1, Au2 and Au3 is less sure than the known error says. Those of linear gold(I) were 11 to 38% too small, and those of square-planar gold(III) up to 1.9 mm/s off, most of all where the measured one is near zero.", "At Ag1, Ag2 and In, a coarser mesh of k-points may change the gradient by up to a quarter, or by 0.04 × 10²¹ V/m² where it is small."]}, "run_times": {"this_property": ["r²SCAN single point with electric field gradients (10 atoms, 2,312 k-points): 80 s on 4 vCPUs (Intel Xeon).", "r²SCAN single point with electric field gradients on a coarser k-mesh as a check (10 atoms, 972 k-points): 88 s on 4 vCPUs (Intel Xeon).", "r²SCAN single point (10 atoms, 484 k-points): 63 s on 4 vCPUs (Intel Xeon).", "Together these used 15 vCPU-minutes."]}}